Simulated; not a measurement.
{"film": "amorphous Al₂SiO₅", "guest": "Os", "charge": "0", "method": "Plane-wave PAW DFT in our DFT code, at Γ, in fixed periodic cells with one added atom of the guest. Many starts were proposed by a learned potential, and r²SCAN found every structure here, with a cutoff of 330 eV, coarse grids and a held total spin. Energies are single points at those structures, with a free spin and the program's search for lower electronic states, in r²SCAN, r²SCAN+rVV10 and PBEsol at 570 eV, and in HSE06 and DD-PBE0 at 510 eV. (The cutoffs are smooth, and the program's warnings quote their upper ends, 10% higher.) Another method may prefer another site, spin or path than r²SCAN's. DD-PBE0 is PBE0 with 1/ε∞ of exact exchange, here 0.39. A full shell with a wide gap was tested for a magnetic state only in r²SCAN. There is no spin–orbit coupling, and no thermal or zero-point term. A cell's highest filled and lowest empty Kohn–Sham levels are given where they lie at the guest, shifted for its images, which can put them outside the gap.", "cells": "The film is modelled by 6 periodic cells, with no surface, which were chosen from 8 for a low energy, a wide gap and few dangling bonds. First the learned potential PET-MAD-S 1.6 quenched them from the melt at a median rate of about 70 K/ps, with springs to keep hot anions from pairing. r²SCAN, in an earlier build of our DFT code, then aged each by keeping whichever of over 100 local disturbances lowered it, and r²SCAN+rVV10 relaxed it to zero stress. This record uses 2 of them.", "check_against_measurements": "This film and charge haven't been checked. In the method's main check, which it missed, singly charged ions' barriers in SiO₂ and As₂Se₃ were about a quarter too low. Six looser comparisons were from 56% too low to 31% too high, and four disputed or doubtful measurements were missed by factors of 2 to 9.", "known_errors": "Cells' barriers scatter by a median 21% of their mean. A missed chain leaves a barrier too high, and a missed site too low. Searched twice as hard from another seed, 11 barriers under 2.8 eV moved by a mean of 7% (37% at worst). Higher ones are usually too high: 11 moved by a mean of 12% (39% at worst), mostly downwards. The RPA, at r²SCAN's structures, differed from 113 full shells' barriers by a mean of 4%, and VASP's r²SCAN from 14 barriers by 1%. In cells four times as large, 9 barriers at charge +1 moved by a mean of 1.4%, and 3 other saddles weren't found again. Real films have rarer and deeper traps, and other defects, than a few small cells do.", "film_alone": {"atoms_in_a_cell": {"Al": 28, "O": 70, "Si": 14}, "density_g_per_cm3": 2.85, "r²SCAN_permittivity_at_Γ_as_a_median_of_three_cells": {"static": 6.53, "optical": 2.55}, "gap_at_Γ_eV": {"r²SCAN": 4.64, "r²SCAN+rVV10": 4.55, "PBEsol": 3.92, "HSE06": 5.75, "DD-PBE0": 7.94}}, "definitions": "A cell's barrier is the highest top on the lowest chain of hops found that takes the guest from its lowest site to a site at least 10 Å away, and counts from the lowest site. The search, in r²SCAN, pulled the guest from the low sites in many directions, ran elastic bands between some of them, converged the saddles that mattered, and relaxed to both sides of each. The other methods were run only at the first site and r²SCAN's one or two highest tops, so they can miss their own highest. It's that atom's own barrier, with no field and no other defect. The charge is the whole cell's, and the barrier has no correction for its images. The film's strain energy is that of its atoms as they stand, with the guest taken away, over the untouched film. Its lasting change compares the last site with the first, each emptied and relaxed. Two of the film's atoms count as bonded up to 0.33 Å over their covalent radii's sum, unless both are Si, Ge, B or P and they share two or more N, O or C neighbours. A bond is listed as broken or made only if their distance also changes by over 0.5 Å, and a metal's contacts with metals, Si or Ge aren't listed.", "this_charge's_mean_energy_over_the_stablest_at_mid-gap_eV": {"r²SCAN": 0.0, "HSE06": 0.19}, "methods_spread_percent_of_r²SCAN's": 4, "methods_agree_on_the_cells'_order": true, "rates": {"about": "log₁₀ of the rate a second of such a move, from each method's mean barrier, with an assumed prefactor of 10¹³ a second, no field, and the film and the charge unchanged. An error of 0.2 eV is 1.5 powers of ten at 400 °C.", "100 °C": {"r²SCAN": -30.5, "r²SCAN+rVV10": -30.4, "PBEsol": -30.5, "HSE06": -31.7, "DD-PBE0": -32.2, "r²SCAN's_slowest_and_fastest_cells": [-35.8, -25.2]}, "400 °C": {"r²SCAN": -11.1, "r²SCAN+rVV10": -11.0, "PBEsol": -11.1, "HSE06": -11.8, "DD-PBE0": -12.1, "r²SCAN's_slowest_and_fastest_cells": [-14.1, -8.2]}}, "by_cell": {"cell 1": {"search": "9 paths that a learned potential proposed, 220 pulls and 19 bands met 207 sites and 24 converged saddles, in 13,486 force calls, of which the last 5,427 gained little or nothing.", "r²SCAN": {"lowest_site": {"film's_bonds_changed": {"made": {"Al–O": 2}}, "neighbours_Å": "O 2.08, O 2.12, O 2.14, O 2.17, Si 2.25, Al 2.58", "guest's_Bader_charge_e": -0.19, "cell's_moment_μB": 0, "highest_filled_level": {"over_the_film's_valence_edge_eV": 2.25, "share_on_the_guest": 0.69}, "film's_strain_energy_eV": 3.32}, "highest_top": {"distance_from_the_lowest_site_Å": 3.6, "film's_bonds_changed_since_then": {"broken": {"Al–O": 3}, "made": {"Al–O": 1}}, "neighbours_Å": "O 1.88, O 1.98, Al 2.22, Si 2.36", "guest's_Bader_charge_e": -0.22, "cell's_moment_μB": 2.0, "guest's_Hirshfeld_moment_μB": 1.57, "highest_filled_level": {"over_the_film's_valence_edge_eV": 2.25, "share_on_the_guest": 0.74}, "lowest_empty_level": {"over_the_film's_valence_edge_eV": 3.31, "share_on_the_guest": 0.7}, "film's_strain_energy_eV": 6.02}, "hops": [{"top_eV": 2.58, "neighbours_at_the_top_Å": "O 2.11, O 2.17, O 2.25, Al 2.55, Si 3.06", "next_site_eV": 0.4, "guest_moves_Å": 3.4, "film's_largest_move_Å": 1.4, "lesser_sites_passed": 3}, {"top_eV": 1.89, "top_is": "the highest point of a pull or a band, as no saddle converged", "neighbours_at_the_top_Å": "O 1.98, O 2.11, O 2.41, O 2.46, Al 2.48", "next_site_eV": 0.68, "neighbours_there_Å": "O 2.13, O 2.15, O 2.23, O 2.23, Si 2.27, Al 2.46", "guest_moves_Å": 0.2, "film's_largest_move_Å": 1.2, "lesser_sites_passed": 1}, {"top_eV": 3.62, "neighbours_at_the_top_Å": "O 1.88, O 1.98, Al 2.22, Si 2.36", "next_site_eV": 1.03, "neighbours_there_Å": "O 2.16, O 2.16, O 2.17, O 2.20, Al 2.48, Al 2.49, Al 2.62", "guest_moves_Å": 4.4, "film's_largest_move_Å": 0.8, "lesser_sites_passed": 1}, {"top_eV": 3.56, "neighbours_at_the_top_Å": "O 1.95, O 2.00, Al 2.36, Al 2.37, Al 2.39, O 2.64", "next_site_eV": 2.19, "neighbours_there_Å": "O 2.06, O 2.14, O 2.33, Al 2.42, O 2.59, Al 2.64", "guest_moves_Å": 3.5, "film's_largest_move_Å": 0.8, "lesser_sites_passed": 1}, {"top_eV": 2.79, "top_is": "the highest point of a pull or a band, as no saddle converged", "neighbours_at_the_top_Å": "O 2.15, O 2.20, O 2.23, Al 2.49", "next_site_eV": 2.02, "neighbours_there_Å": "O 2.15, O 2.15, O 2.19, Al 2.43", "guest_moves_Å": 1.1, "film's_largest_move_Å": 0.8}, {"top_eV": 3.33, "neighbours_at_the_top_Å": "O 2.10, O 2.16, O 2.19, Al 2.42, O 2.62, O 2.63, Al 2.72", "next_site_eV": 1.55, "guest_moves_Å": 2.4, "film's_largest_move_Å": 0.7, "lesser_sites_passed": 2}], "film's_bonds_changed_at_the_end": {"broken": {"Al–O": 3}}, "lasting_change_in_the_film_eV": 0.0}}}, "doubts": ["Some of these results are doubtful; see the notes after them."], "notes_on_the_results": {"doubts": ["At the highest top in cell 1, the state in r²SCAN, r²SCAN+rVV10, PBEsol, HSE06 and DD-PBE0 has a moment of about 2 μB, but the structure was found with 0.", "In cell 1 the single points put the barrier far from the search's own, so an electronic state probably differs."]}, "run_times": ["further relaxations at one charge, in r²SCAN at the searches' cutoff, in our DFT code, 2 runs (113 atoms): 149 to 154 s each on one H100.", "a stretch of the search for hops, in r²SCAN at the searches' cutoff, in our DFT code, 4 runs (113 atoms): 470 to 1,270 s each on one H100.", "searches for saddles and their ends with a learned potential, and not DFT, 4 runs (113 atoms): 394 to 531 s each on one shared H100.", "saddles from proposed paths, in r²SCAN at the searches' cutoff, in our DFT code, 2 runs (113 atoms): 258 to 260 s each on one H100.", "bands that could complete a lower chain, in r²SCAN at the searches' cutoff, in our DFT code (113 atoms): 89 s on one H100.", "single points in r²SCAN, with the search for lower states, in our DFT code, 7 runs (112 to 113 atoms): 49 to 980 s each on 8 vCPUs (AMD EPYC 9755).", "single points in r²SCAN, then r²SCAN+rVV10, then PBEsol, with the search for lower states, in our DFT code, 5 runs (113 atoms): 176 to 636 s each on 8 vCPUs (AMD EPYC 9755).", "single points in HSE06, then DD-PBE0, with the search for lower states, in our DFT code, 5 runs (113 atoms): 28 to 40 s each on one H100.", "relaxations of the film with the guest taken out, in r²SCAN at the searches' cutoff, in our DFT code, 2 runs (112 atoms): 236 to 323 s each on 4 vCPUs (AMD EPYC 9755)."]}